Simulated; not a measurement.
{"material": "amorphous SiO₂/largely crystalline HfO₂ with an oxide layer of Sr, at 10.9×10¹⁴ cations/cm²", "family": "thinner and thicker dipole layers between amorphous silica and largely crystalline hafnia", "design": {"dopant": "Sr", "codopant": null, "share": 50, "cations": 12}, "added_cations_1e14_per_cm2": {"Sr": 10.88}, "method": "Learned potentials made this structure. NEP89 quenched the two films, and PET-MAD relaxed them, and then, with every mass set to 25 u, melted the middle of the stack at 5000 K, held it at 3200 K for 4.5 ps, cooled it to 1400 K in 9 ps and then to 100 K, and relaxed it. r²SCAN at 500 eV (PAW, Γ point, dipole correction) then relaxed it for up to 12 steps, towards 0.12 eV/Å. Atoms tagged 0 stayed where the potentials put them, and those tagged 2 moved as one body. The undoped stacks' and crystalline oxides' values were calculated beforehand in the DFT code, with the same PAW files. A threshold shift is the vacuum step of a blank, which is the same stack with a layer of HfO₂, less this stack's. The blank's layer has as many cations as this one. What HSE06 adds to the blank is taken from a blank with eight. No cell was tested for whether bonds still join the silica to the hafnia.", "check_against_measurements": "At this dose the method failed its check. With La, Al and Y, mean shifts from the blank were 0.37 V off, where predicting no shift gives 0.29, though the three came out in the measured order. From the stack with no layer, which wasn't the check's zero, they were 0.20 V off. The measured values were interpolated or scaled from other doses, and the other elements and quantities are unchecked at this one. Measured with Sr alone, in other stacks: the most negative of five caps of unknown dose (Kirsch et al., Applied Physics Letters, 2008), whose shifts were 0.25 to 0.6 V in size (Sivasubramani et al., VLSI Symposium 2007).", "limits": "There is no silicon channel, gate metal or fixed charge, and the layer was put at the interface by hand. The potentials have no explicit long-range electrostatics. PET-MAD's energies favour large dipoles more than r²SCAN's do, so it probably exaggerates differences between layers. The slab's free faces can set its gap. The melt's height is fixed by an assumed volume for each oxide, which the added thickness mostly repeats.", "note": "This is one small glass. Its step scatters from glass to glass by 0.6 to 1.2 V, depending on the layer, so only the mean of many is a prediction. A state's shares are as the DFT code divides it among the atoms, and another division would give other shares.", "zero_of_the_shifts": "The blank only adds HfO₂ to HfO₂, which should shift nothing, yet its vacuum step lies 0.41 ± 0.05 V from that of the stack with no layer, for an unknown cause. So the zero of these shifts is unsure by about that much, and those from the blank were mostly more negative than the measured ones.", "threshold_shift_of_all_cells_V": {"mean": -1.608, "standard_error": 0.092, "cells": 128, "mean_from_the_stack_with_no_layer": -1.198}, "r2SCAN": {"vacuum_step_hafnia_less_silica_eV": -0.191, "slab_gap_eV": 3.797, "highest_filled_state_shares": {"O": 0.93, "Si": 0.0, "Hf": 0.02, "Sr": 0.05}, "lowest_empty_state_shares": {"O": 0.59, "Si": 0.05, "Hf": 0.05, "Sr": 0.31}, "threshold_shift_V": -1.564, "largest_force_left_eV_per_angstrom": 0.161, "dopants": {"Sr": {"effective_coordination_number": 5.13, "oxygen_bond_angstrom": 2.532, "share_of_its_oxygens_on_Si": 0.52, "share_of_its_oxygens_on_Hf": 0.42}}, "Si_O_Si_bridges": 42, "oxygens_on_one_Si": 12, "O_O_bonds": 0}, "structure_from_the_learned_potentials": {"cell_angstrom": [10.5, 10.5, 30.0], "elements": "O Si O Si O O O O O O Si O Si O O O O Si O Si O O O Si O O Si O O O O Si Si Si O O Si O Si O O O O O O O Si Si Si O Si O Si Si O Si O O O O Si O Si Si O O O O O O Si O O Hf O O Hf Hf Hf Hf O Hf O O Hf O Hf Hf Hf Hf O Hf O O O Hf O O Hf Hf O O O O O O O O O O O Hf Hf O O O O O Hf O Hf Hf O Hf Hf O O O Hf O O O O O O O Hf O O O O O O O Sr Sr O O Sr O O Sr Sr Sr Sr O O O Sr O O Sr O Sr Sr O O Sr", "tags": "011100111010010010100100011001100000111000110001110100000111101111111011211212222112122221111221122112222122121211212221211211122221121111121211111111111111111111111111", "positions_angstrom": [[3.092, 1.121, 7.468], [1.828, 10.264, 11.284], [5.332, 5.828, 9.621], [4.782, 9.081, 11.915], [2.183, 6.984, 5.677], [3.866, 6.94, 7.718], [1.921, 10.342, 9.619], [0.33, 6.33, 10.445], [1.957, 5.869, 12.572], [9.058, 6.115, 8.386], [5.069, 8.432, 14.854], [5.565, 9.463, 7.31], [1.804, 0.98, 8.434], [8.483, 4.244, 12.722], [3.583, 2.873, 5.654], [0.832, 9.074, 6.316], [9.677, 2.423, 10.104], [8.568, 6.41, 6.876], [3.225, 9.55, 11.92], [7.041, 9.083, 7.872], [3.903, 4.361, 7.951], [9.546, 6.628, 13.65], [1.005, 6.893, 7.989], [4.42, 4.039, 6.437], [9.868, 6.897, 5.987], [7.4, 6.777, 11.013], [7.124, 10.342, 10.565], [9.535, 0.22, 5.308], [8.294, 2.97, 7.937], [1.101, 3.94, 11.152], [5.553, 10.207, 11.035], [8.001, 0.454, 5.84], [0.483, 0.132, 6.042], [3.167, 1.306, 5.863], [6.786, 10.088, 5.102], [8.024, 4.979, 6.253], [1.618, 5.478, 11.059], [5.866, 5.024, 12.117], [7.036, 3.841, 12.038], [7.524, 7.674, 7.118], [7.779, 2.079, 5.662], [0.487, 0.898, 7.489], [7.255, 9.097, 9.473], [1.793, 6.173, 15.056], [7.997, 10.326, 7.37], [5.934, 3.531, 6.644], [3.774, 6.914, 6.073], [8.135, 2.558, 9.501], [1.774, 4.974, 14.037], [1.714, 1.179, 12.045], [7.532, 3.424, 6.586], [4.858, 7.522, 11.516], [3.947, 5.738, 8.824], [5.308, 9.598, 5.713], [4.627, 8.132, 5.362], [0.841, 7.464, 6.465], [4.285, 0.281, 5.296], [7.32, 1.191, 9.686], [8.136, 10.283, 11.796], [0.665, 9.301, 11.823], [0.567, 3.221, 9.799], [4.343, 5.45, 5.609], [0.063, 5.945, 8.868], [5.923, 6.335, 11.056], [7.366, 3.611, 10.457], [0.381, 4.378, 8.687], [0.262, 4.237, 14.042], [2.781, 5.7, 9.969], [6.386, 2.645, 12.911], [1.712, 0.873, 5.231], [9.27, 5.079, 13.95], [1.764, 2.337, 9.276], [3.772, 3.194, 22.891], [6.769, 8.685, 19.254], [2.58, 3.162, 19.39], [8.973, 8.441, 24.845], [1.592, 8.448, 19.322], [10.27, 3.189, 24.474], [2.358, 8.442, 23.373], [5.022, 3.19, 24.475], [6.493, 10.19, 23.083], [6.534, 1.519, 19.632], [2.862, 6.708, 19.261], [9.022, 6.689, 22.888], [9.175, 10.402, 20.791], [8.972, 1.443, 24.845], [10.27, 6.689, 24.473], [10.271, 10.189, 24.474], [7.607, 1.44, 23.37], [1.371, 4.985, 19.523], [2.659, 8.476, 21.211], [3.976, 3.199, 20.804], [1.676, 8.607, 17.389], [9.022, 10.189, 22.888], [3.724, 8.443, 24.849], [6.379, 4.829, 19.009], [9.2, 0.997, 15.185], [3.723, 4.946, 24.849], [2.357, 4.943, 23.374], [4.205, 6.796, 20.752], [5.47, 10.301, 19.033], [0.914, 4.94, 24.896], [3.723, 1.443, 24.848], [8.973, 4.942, 24.846], [1.245, 6.692, 23.085], [1.636, 4.841, 17.558], [9.023, 3.19, 22.887], [6.166, 8.439, 24.893], [10.34, 1.536, 20.965], [6.495, 3.189, 23.085], [8.027, 8.479, 17.814], [5.021, 10.189, 24.475], [1.349, 1.485, 19.499], [8.143, 8.429, 20.905], [6.166, 1.44, 24.896], [5.61, 4.904, 17.165], [1.244, 3.19, 23.086], [1.244, 10.192, 23.085], [7.608, 4.94, 23.37], [7.818, 1.499, 21.279], [2.357, 1.441, 23.374], [9.025, 6.427, 20.599], [0.241, 6.954, 19.616], [7.607, 8.44, 23.37], [4.058, 10.21, 20.811], [2.646, 4.939, 21.237], [5.69, 6.95, 19.076], [3.772, 10.191, 22.89], [5.021, 6.689, 24.474], [6.493, 6.69, 23.083], [3.773, 6.693, 22.889], [7.797, 4.879, 21.263], [8.043, 0.16, 19.169], [0.915, 8.44, 24.897], [7.744, 3.136, 19.165], [2.624, 1.431, 21.26], [9.166, 3.258, 20.698], [5.249, 8.553, 20.988], [10.332, 4.906, 20.978], [0.915, 1.439, 24.898], [8.151, 5.868, 18.883], [6.166, 4.939, 24.896], [5.169, 1.446, 21.115], [2.775, 10.302, 19.27], [3.488, 3.211, 17.112], [3.617, 10.343, 16.94], [5.934, 9.228, 15.951], [1.359, 1.416, 17.486], [3.204, 6.684, 16.844], [5.18, 2.936, 19.03], [0.045, 3.236, 19.144], [9.795, 10.099, 17.174], [6.814, 0.69, 14.713], [10.238, 3.327, 16.712], [7.424, 6.744, 16.439], [3.488, 8.68, 15.117], [0.187, 9.942, 19.561], [5.407, 9.256, 13.414], [9.17, 7.965, 11.648], [4.646, 1.746, 15.446], [2.964, 3.911, 14.221], [1.572, 8.123, 13.813], [5.419, 6.858, 14.865], [5.59, 4.446, 14.723], [9.86, 1.471, 12.884], [5.124, 4.947, 20.653], [8.45, 4.76, 15.307], [3.798, 1.882, 13.169]]}, "structure_after_r2SCAN": {"cell_angstrom": [10.5, 10.5, 30.0], "elements": "O Si O Si O O O O O O Si O Si O O O O Si O Si O O O Si O O Si O O O O Si Si Si O O Si O Si O O O O O O O Si Si Si O Si O Si Si O Si O O O O Si O Si Si O O O O O O Si O O Hf O O Hf Hf Hf Hf O Hf O O Hf O Hf Hf Hf Hf O Hf O O O Hf O O Hf Hf O O O O O O O O O O O Hf Hf O O O O O Hf O Hf Hf O Hf Hf O O O Hf O O O O O O O Hf O O O O O O O Sr Sr O O Sr O O Sr Sr Sr Sr O O O Sr O O Sr O Sr Sr O O Sr", "tags": "011100111010010010100100011001100000111000110001110100000111101111111011211212222112122221111221122112222122121211212221211211122221121111121211111111111111111111111111", "positions_angstrom": [[3.092, 1.121, 7.468], [1.888, 10.274, 11.27], [5.369, 5.805, 9.552], [4.723, 9.124, 11.711], [2.183, 6.984, 5.677], [3.866, 6.94, 7.718], [1.834, 10.348, 9.596], [0.331, 6.368, 10.439], [1.998, 5.998, 12.526], [9.058, 6.115, 8.386], [4.914, 8.684, 14.646], [5.565, 9.463, 7.31], [1.804, 0.98, 8.434], [8.54, 4.533, 12.683], [3.583, 2.873, 5.654], [0.832, 9.074, 6.316], [9.735, 2.409, 10.078], [8.568, 6.41, 6.876], [3.135, 9.274, 11.607], [7.041, 9.083, 7.872], [3.903, 4.361, 7.951], [9.384, 6.97, 13.687], [1.005, 6.893, 7.989], [4.42, 4.039, 6.437], [9.868, 6.897, 5.987], [7.569, 6.683, 10.807], [7.026, 10.41, 10.505], [9.535, 0.22, 5.308], [8.294, 2.97, 7.937], [1.135, 3.986, 11.148], [5.428, 10.305, 10.828], [8.001, 0.454, 5.84], [0.483, 0.132, 6.042], [3.167, 1.306, 5.863], [6.786, 10.088, 5.102], [8.024, 4.979, 6.253], [1.63, 5.548, 11.062], [5.926, 5.122, 12.048], [7.15, 3.999, 12.006], [7.524, 7.674, 7.118], [7.779, 2.079, 5.662], [0.487, 0.898, 7.489], [7.252, 9.129, 9.466], [1.665, 6.68, 14.977], [7.997, 10.326, 7.37], [5.934, 3.531, 6.644], [3.774, 6.914, 6.073], [8.182, 2.592, 9.501], [1.743, 5.399, 14.069], [2.053, 1.201, 12.003], [7.532, 3.424, 6.586], [5.09, 7.611, 11.351], [3.947, 5.738, 8.824], [5.308, 9.598, 5.713], [4.627, 8.132, 5.362], [0.841, 7.464, 6.465], [4.285, 0.281, 5.296], [7.319, 1.254, 9.657], [7.966, 10.33, 11.788], [0.556, 9.615, 11.91], [0.614, 3.252, 9.795], [4.343, 5.45, 5.609], [0.056, 5.96, 8.877], [6.056, 6.37, 10.924], [7.491, 3.692, 10.442], [0.388, 4.399, 8.687], [0.235, 4.653, 14.1], [2.797, 5.721, 9.966], [6.549, 2.788, 12.879], [1.712, 0.873, 5.231], [9.225, 5.392, 13.93], [1.794, 2.361, 9.249], [3.764, 3.774, 22.679], [6.769, 9.249, 19.073], [2.59, 3.7, 19.205], [8.965, 9.02, 24.634], [1.604, 9.008, 19.052], [10.262, 3.769, 24.262], [2.35, 9.022, 23.161], [5.014, 3.77, 24.263], [6.485, 10.77, 22.871], [6.534, 2.073, 19.428], [2.909, 7.326, 19.023], [9.014, 7.269, 22.676], [9.172, 10.966, 20.6], [8.965, 2.022, 24.633], [10.262, 7.269, 24.261], [10.263, 10.769, 24.262], [7.599, 2.02, 23.158], [1.373, 5.576, 19.407], [2.651, 9.064, 20.981], [3.997, 3.754, 20.597], [1.465, 9.147, 17.1], [9.014, 10.768, 22.676], [3.716, 9.022, 24.637], [6.42, 5.382, 18.86], [9.344, 0.439, 14.705], [3.715, 5.526, 24.638], [2.349, 5.523, 23.162], [4.219, 7.376, 20.553], [5.472, 10.861, 18.796], [0.906, 5.52, 24.684], [3.715, 2.023, 24.636], [8.965, 5.521, 24.634], [1.237, 7.272, 22.873], [1.649, 5.399, 17.438], [9.016, 3.77, 22.675], [6.158, 9.019, 24.682], [10.326, 2.103, 20.757], [6.487, 3.769, 22.873], [7.978, 9.004, 17.608], [5.013, 10.769, 24.263], [1.325, 2.043, 19.322], [8.15, 8.996, 20.702], [6.158, 2.019, 24.684], [5.634, 5.447, 17.032], [1.236, 3.77, 22.874], [1.236, 10.772, 22.874], [7.6, 5.52, 23.158], [7.811, 2.071, 21.068], [2.349, 2.021, 23.162], [9.034, 7.008, 20.391], [0.277, 7.524, 19.456], [7.599, 9.02, 23.159], [4.024, 10.774, 20.59], [2.657, 5.536, 21.027], [5.741, 7.486, 18.939], [3.764, 10.771, 22.678], [5.013, 7.269, 24.262], [6.486, 7.269, 22.871], [3.765, 7.273, 22.678], [7.775, 5.462, 21.029], [8.053, 0.711, 18.966], [0.907, 9.02, 24.686], [7.776, 3.676, 18.951], [2.616, 1.962, 21.042], [9.155, 3.84, 20.524], [5.248, 9.144, 20.783], [10.322, 5.503, 20.838], [0.907, 2.019, 24.686], [8.221, 6.395, 18.66], [6.158, 5.519, 24.684], [5.164, 1.996, 20.904], [2.778, 10.858, 18.984], [3.399, 3.621, 16.918], [3.812, 10.769, 16.696], [5.838, 9.472, 15.722], [1.194, 2.038, 17.31], [3.296, 7.04, 16.641], [5.2, 3.501, 18.843], [0.083, 3.859, 19.05], [9.758, 10.582, 17.053], [6.916, 0.69, 14.304], [10.237, 4.09, 16.734], [7.383, 7.281, 16.21], [3.374, 9.044, 14.973], [0.209, 10.468, 19.434], [5.285, 9.448, 13.206], [9.16, 8.099, 11.576], [4.714, 2.128, 15.316], [2.904, 4.332, 14.429], [0.998, 8.795, 14.434], [5.261, 7.116, 14.694], [5.804, 4.678, 14.756], [9.997, 1.277, 12.622], [5.113, 5.506, 20.466], [8.345, 5.064, 15.253], [3.814, 2.432, 13.117]]}, "run_times": ["melt and quench of 2 cells with the learned potential PET-MAD, 64 runs (168 atoms): 3,206 to 5,577 s each on 4 vCPUs (AMD EPYC, Intel Xeon).", "r²SCAN relaxation, 128 runs (168 atoms): 98 to 1,326 s each on 16 vCPUs (AMD EPYC, Intel Xeon).", "HSE06 single point, 4 runs (168 atoms): 426 to 1,154 s each on 16 vCPUs (AMD EPYC, Intel Xeon)."]}